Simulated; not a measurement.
{"formula": "CrOCl", "space_group": "Pmmn", "property": "a magnetic insulator's quasiparticle gap, and each spin's band edges", "method": {"name": "spin-polarised G₀W₀, starting from the crystal as relaxed in r²SCAN+U+rVV10 (U = 1 eV on Cr)", "program": "VASP 6.6.1", "settings": {"start": "HSE06"}, "as_run": ["G₀W₀ from HSE06, by VASP, on its structure and magnetic order from r²SCAN+U+rVV10, with the screening's full dependence on frequency and without spin–orbit coupling or phonons. The d orbitals of Cr are filled as in the ground state, but neither HSE06 nor G₀W₀ has a U.", "The shifts are those of like states in self-consistent r²SCAN+U, at the edges' k-points and others near them in energy. That run has a U of 4 eV, starts from the collinear filling of the d orbitals, and tries no other."], "by_quantity": ["band gap, least direct gap: G₀W₀ from HSE06", "band gap: G₀W₀ from HSE06 with spin–orbit coupling"], "spin_orbit_shift_from": {"band gap": "r²SCAN+U"}, "in_general": "One step of many-body perturbation theory corrects each spin's band edges, in the ground state's magnetic order. Multiplets and phonons are left out, as is spin–orbit coupling unless named. Against 15 magnets' measured, mostly optical gaps, G₀W₀ from r²SCAN missed by 0.35 eV on average. From HSE06 it was near for Mn²⁺, and otherwise 0.8–1.8 eV too wide. In one more, nearly gapless in r²SCAN, both were far too narrow. VASP calculates every self-energy. Our own scripts extrapolate its results in mesh and basis, carry the basis's effect from state to state by a fit, interpolate between k-points, and add spin–orbit shifts from r²SCAN+U, or else PBEsol+U.", "caveats": ["In tests on several magnets, a second GW code with other pseudopotentials gave gaps up to 0.6 eV wider or narrower, which the stated numerical error doesn't cover."]}, "values": {"band_gap_by_G₀W₀_from_HSE06_in_eV": 4.13, "least_direct_gap_within_one_spin_by_G₀W₀_from_HSE06_in_eV": 4.37, "splitting_of_the_conduction_edge_between_the_spins_by_G₀W₀_from_HSE06_in_eV": 0.69, "splitting_of_the_valence_edge_between_the_spins_by_G₀W₀_from_HSE06_in_eV": 1.75, "edges_in_opposite_spins_by_G₀W₀_from_HSE06": false, "band_gap_of_the_HSE06_run_from_which_G₀W₀_starts_in_eV": 3.32, "margin_from_the_conduction_edge_up_to_the_lowest_empty_d_level_by_G₀W₀_from_HSE06_in_eV": 0, "band_gap_by_G₀W₀_from_HSE06_with_spin–orbit_coupling_in_eV": 4.14, "splitting_of_the_conduction_edge_between_the_spins_by_G₀W₀_from_HSE06_with_spin–orbit_coupling_in_eV": 0.69, "margin_from_the_conduction_edge_up_to_the_lowest_empty_d_level_by_G₀W₀_from_HSE06_with_spin–orbit_coupling_in_eV": 0}, "structure": {"origin_choice": 2, "cell": {"a": 3.19, "b": 3.858, "c": 7.706}, "sites": [["Cr", "2a", 0.25, 0.25, 0.1091], ["O", "2b", 0.25, 0.75, 0.0538], ["Cl", "2b", 0.25, 0.75, 0.6713]], "relaxed_in": "r²SCAN+U+rVV10 (U = 1 eV on Cr)", "starting_structure": "a calculated one from the Materials Project"}, "notes_on_the_results": {"notes": ["G₀W₀ from HSE06, by VASP, on its structure and magnetic order from r²SCAN+U+rVV10, with the screening's full dependence on frequency and without spin–orbit coupling or phonons. The d orbitals of Cr are filled as in the ground state, but neither HSE06 nor G₀W₀ has a U.", "Band gap by G₀W₀: 4.13 eV, indirect, from the zone-boundary point k = (0, 0, 0.5) to a point near k = (0.3, 0, 0.5). Both edges belong to the majority spin. The least direct gap within one spin is 4.37 eV, at the zone-boundary point k = (0, 0, 0.5). Here k is in the reciprocal axes of the conventional cell.", "The valence top of the majority spin lies 1.75 eV above the other spin's, and the conduction bottom of the majority spin lies 0.69 eV below the other spin's. In r²SCAN+U+rVV10 the two bottoms lie 0.96 eV apart, and in HSE06 they lie 0.81 eV apart.", "By their charge within the atoms' spheres, at the nearest k-points that were calculated, the states at the top are 45% Cr d, 28% Cl p and 13% O p, and those at the bottom 80% Cr d. Those at the other spin's bottom are 58% Cr d. In these runs HSE06's own gap is 3.32 eV. The electrons' permittivity ε∞, in the RPA on HSE06's orbitals, is 3.5 on the finest mesh. The quasiparticles' weights Z are 0.77 at the top and 0.75 at the bottom.", "Convergence: meshes of 8 and 32 k-points, with the screening and the empty bands cut off at 100 eV, put the two edge states 4.43 eV apart. Extrapolating the mesh changes that by −0.01 eV, and extrapolating the basis by −0.29 eV. These steps are numerical, and only their sum is G₀W₀'s gap. The basis's effect was found by G₀W₀ from r²SCAN+U on a coarse mesh, with cutoffs of up to 400 eV, and carried to these states by a fit on their orbitals. The gap's numerical error is about ±0.15 eV, mostly from the basis. The error of the conduction bottoms' distance is about ±0.18 eV.", "With spin–orbit coupling and the spins along c, the gap is 4.14 eV and the two spins' conduction bottoms lie 0.69 eV apart. The shifts are those of like states in self-consistent r²SCAN+U, at the edges' k-points and others near them in energy. That run has a U of 4 eV, starts from the collinear filling of the d orbitals, and tries no other."], "on_the_method": {"caveats": ["The gap's numerical error is about ±0.15 eV, mostly from the basis.", "The error of the conduction bottoms' distance is about ±0.18 eV."], "uncertainty_of_the_calculation": {"band gap": "0.15 eV"}}}, "run_times": {"this_calculation": ["VASP, G₀W₀@HSE06 quasiparticle energies with ground states in r²SCAN+U and HSE06 (6 atoms, 8 k-points, 240 bands, 100 eV screening cutoff, spin-polarised): 5.7 min on 16 vCPUs (AMD EPYC).", "VASP, G₀W₀@HSE06 quasiparticle energies with ground states in r²SCAN+U and HSE06 (6 atoms, 32 k-points, 256 bands, 100 eV screening cutoff, spin-polarised): 21 min on 32 vCPUs (AMD EPYC).", "VASP, G₀W₀@r²SCAN+U quasiparticle energies with their ground state, 3 runs (6 atoms, 4 k-points, spin-polarised): from 65 s (240 bands, 100 eV screening cutoff) to 13 min (1,744 bands, 400 eV screening cutoff) on 16 vCPUs, summing to 17 min.", "VASP, r²SCAN+U band energies with and without spin–orbit coupling, including their ground state (6 atoms, 4 k-points, spin-polarised): 6.7 min on 16 vCPUs (AMD EPYC).", "Together these used 19 vCPU-hours."]}}